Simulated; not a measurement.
{"formula": "Ba4As2O", "space_group": "I4/mmm", "property": "vacancy", "of": {"defect": "Ba vacancy", "site": ["Ba", "4c", 0, 0.5, 0], "charge": 0}, "method": {"name": "r²SCAN+rVV10 supercell, relaxed in a fixed cell", "program": "dft", "known_error": "In 25 pure metals the vacancy's energy was 0.3 eV from the measured one on average and up to 1.1 eV off, and five vacancies other than O's in compounds with a gap were 0.2 to 1.1 eV too low; no alloy or metallic compound was checked, and of magnetic compounds only two oxides, whose O vacancies were 0.3 and 0.9 eV too high."}, "notes": ["It is in a supercell of 63 atoms that repeats every 13.9 Å.", "In the compound the chemical potential of Ba is at most its element's, and wherever it is lower, the vacancy costs less by as much.", "Only the neutral defect was calculated, though in a crystal with a gap a charged one may cost less.", "An element's sites are numbered in the order in which the structure lists them."], "caution": "Some of these results are doubtful; see the notes after them.", "values": {"formation_energy_with_its_atom_put_in_its_element_eV": 3.35, "the_same_with_no_atom_moved_eV": 5.02, "element_as": "bcc Ba (space group Im-3m)", "change_of_net_moment_muB": 0.0}, "structure": {"cell": {"a": 5.135, "c": 17.232}, "sites": [["Ba", "4c", 0, 0.5, 0], ["Ba", "4e", 0, 0, 0.1751], ["As", "4e", 0, 0, 0.3641], ["O", "2a", 0, 0, 0]], "relaxed_in": "r²SCAN+rVV10", "starting_structure": "a calculated one from the Materials Project"}, "ground_state": {"method": "r²SCAN+rVV10", "program": "dft", "energy_above_hull_meV_per_atom": 0, "magnetic_order": "none"}, "notes_on_the_results": {"notes": ["Of the sites that DFT relaxed, the cheapest is Ba1.", "Relaxing moves the nearest atoms: 2 O by 0.03 Å outwards.", "The crystal's gap in r²SCAN+rVV10 is 0.93 eV, and the vacancy leaves 2.0 holes in the valence band or near it. Electrons or holes crowd the band of so small a cell, and an estimate of that, 0.19 eV, has been taken off the energy. Even so, the vacancy's energy can lie 0.5 eV from a lone one's.", "Many real oxides, nitrides and halides trap a hole on one or two anions beside a cation's vacancy, and a functional without exact exchange tends to spread it. So such a vacancy's empty levels may lie much deeper in the gap, and nothing here shows that it is a shallow acceptor.", "A learned potential (PET-OMat) gave DFT its first guesses. It finds the crystal itself ready to distort, which may be its own error, so it didn't look for other minima, and one may be lower. From the undistorted crystal, DFT reached the same energy. A further starting structure for DFT, on one of the sites, had a new bond between two of the vacancy's anions. That gave no clearly lower form. Also relaxed: Ba2 from its first guess, 0.21 eV higher (its largest move is Ba's 0.36 Å and its shortest new contact is Ba–O at 2.58 Å); Ba2 from the undistorted crystal, 0.25 eV higher (its largest move is Ba's 0.35 Å and its shortest new contact is Ba–O at 2.57 Å); Ba2 from a starting structure with bonded anions, 1.85 eV higher (its largest move is O's 3.26 Å and its shortest new contact is As–O at 1.89 Å).", "The remaining notes are on the crystal's structure and ground state.", "At its size, the gap in r²SCAN+rVV10 is typically 20 to 40% too narrow, by our tests, and can be under half the real one."]}, "run_times": {"this_property": ["The learned potential PET-OMat, relaxations of a supercell with a vacancy (62 atoms, 2 defect positions): 43 s on 16 vCPUs (AMD EPYC).", "r²SCAN+rVV10 relaxation in a fixed cell, 10 runs (2×2×2 k-mesh): from 28 s (62 atoms, 4 steps) to 1.8 min (62 atoms, 14 steps) on 16 vCPUs (AMD EPYC), summing to 8.7 min.", "r²SCAN+rVV10 single point, 14 runs (62 atoms, spin-polarised): from 32 s (2×2×2 k-mesh) to 2.9 min (3×3×3 k-mesh) on 16 vCPUs (AMD EPYC), summing to 14 min.", "r²SCAN+rVV10 single point, 2 runs (7 atoms): 7 s (72 k-points) and 10 s (243 k-points) on 4 vCPUs (AMD EPYC).", "Together these used 6.2 vCPU-hours.", "Its runs, timed or not, include those on the perfect crystal, but not any shared ones behind its element's energy."]}}